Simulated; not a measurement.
{"formula": "PaGeSe3", "space_group": "Pmc2_1", "property": "altermagnetism and spin splitting", "method": {"name": "r²SCAN+rVV10", "program": "dft", "known_error": "Its classing of a given order agreed with a second analysis for all 137 antiferromagnets in our tests, so it is as sure as the calculated order and structure."}, "notes": ["The values leave out spin–orbit coupling.", "The remaining notes are on the crystal's structure and ground state.", "Few compounds of Pa have been made, so a missing competing phase is likelier than usual.", "A partly filled 5f shell has several states in r²SCAN, and a calculation can end in one that is up to 0.1 eV per atom above the lowest, with another gap and another ranking of the magnetic orders.", "The moments on protactinium are the spins alone, without the orbital moment, which opposes the spin and is usually as large or larger. The real moments on protactinium, and their order, may be quite different, or they may vanish.", "r²SCAN puts the filled 5f levels of protactinium too high and the empty ones too low, so the real gap may be much wider than r²SCAN's.", "The ground state's band edges weren't searched for again with spin–orbit coupling, so its gap with that may be too wide. The ground state's two gaps alone don't show whether spin–orbit coupling has inverted the bands.", "r²SCAN+rVV10 can choose the wrong magnetic order, or give one to a crystal that really has none."], "caution": "Some of these results are doubtful; see the notes after them.", "values": {"is_altermagnet": false, "largest_spin_moment_within_a_sphere_μB": 0.71, "best_other_order_less_best_altermagnet_meV_per_magnetic_atom": -0.8}, "structure": {"cell": {"a": 3.738, "b": 11.161, "c": 6.851}, "sites": [["Pa", "2a", 0, 0.1216, 0], ["Ge", "2b", 0.5, 0.3746, 0.2644], ["Se", "2a", 0, 0.2368, 0.3774], ["Se", "2b", 0.5, 0.0274, 0.7077], ["Se", "2b", 0.5, 0.3098, 0.9149]], "relaxed_in": "r²SCAN+rVV10", "starting_structure": "a calculated one from the Alexandria database"}, "ground_state": {"method": "r²SCAN+rVV10", "program": "dft", "energy_above_hull_meV_per_atom": 90, "magnetic_order": "antiferromagnetic"}, "notes_on_the_results": {"notes": ["In the calculated order, spins are parallel out to 3.74 Å, and opposed in all of the Pa–Pa pairs at 4.37 Å and in all at 5.75 Å. The real crystal's pattern can be another.", "It isn't an altermagnet, since a translation takes one spin's atoms to the other's, which makes the two spins' bands the same at every k-point. Of the orders that were searched, the best altermagnet lies within 1 meV per Pa of it, which is too close to rank. That compares the best order of each sort on the structure and k-points of the search's rougher runs, and so leaves out what each gains by relaxing. The two oppose about the same shares of the near pairs of spins, so a list of orders by those shares may show them as one."]}}